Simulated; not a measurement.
{"formula": "RbC4N5", "space_group": "P2_1/c", "property": "point defect", "of": {"defect": "interstitial H"}, "method": {"name": "r²SCAN supercell at one k-point, searched from several starting structures in PBEsol, corrected for its size, and set against HSE06's band edges", "program": "VASP 6.6.1, with our DFT code for the band edges and the permittivity, and pydefect 0.10.1 for the correction"}, "notes": ["Charges from +1 to −1 were calculated, in a supercell of 80 atoms whose images lie 10.4 Å apart. There, at one mean-value k-point, away from Γ, VASP relaxed 13 defect structures with PBEsol, and then, with r²SCAN, the best at each charge that the defect held. A relaxation stops, often at its first step in the second functional, once it is predicted to gain under 4 meV more in the first or 8 meV in the second, and that gain is counted. One that runs out of steps may have up to 50 meV left. The size correction (after Kumagai and Oba) uses a static permittivity of 3.8 to 4.1 by axis.", "Only its likeliest places were calculated, so a lower one may have been missed. Only the nearest neighbours are listed, so longer bonds may be left out.", "The remaining notes are on the crystal's structure and ground state.", "The gap in r²SCAN is typically 20 to 30% too narrow, by our tests."], "caution": "Some of these results are doubtful; see the notes after them.", "structure": {"cell": {"a": 9.424, "b": 10.64, "c": 7.069, "beta": 102.88}, "sites": [["Rb", "4e", 0.1806, 0.1486, 0.4316], ["C", "4e", 0.1922, 0.5445, 0.4852], ["C", "4e", 0.1938, 0.6764, 0.4755], ["C", "4e", 0.3075, 0.7396, 0.0478], ["C", "4e", 0.4516, 0.7367, 0.6467], ["N", "4e", 0.0765, 0.7458, 0.3923], ["N", "4e", 0.1169, 0.6346, 0.9139], ["N", "4e", 0.192, 0.064, 0.9955], ["N", "4e", 0.2548, 0.6224, 0.0066], ["N", "4e", 0.4297, 0.2182, 0.7711]], "relaxed_in": "r²SCAN", "starting_structure": "a measured one from the Crystallography Open Database"}, "values": {"stable_charges": null, "transition_levels": null, "formation_energy_with_fermi_level_at_valence_band_top_eV": null, "formation_energy_with_fermi_level_in_mid_gap_eV": null}, "ground_state": {"method": "r²SCAN", "program": "our DFT code", "energy_above_hull_meV_per_atom": 294, "magnetic_order": "none"}, "notes_on_the_results": {"notes": ["The band edges are HSE06's, by our DFT code, 5.0 eV apart. Aligned by the mean electrostatic potential, HSE06's valence-band top lies 0.39 eV below r²SCAN's, and its conduction-band bottom 0.43 eV above r²SCAN's, whose gap is 4.17 eV with the supercell's settings. Unless it is said below, a deep level stays put while those edges move, so its depth changes by that edge's shift.", "The defect's levels aren't settled, since at a charge of +1 a run didn't finish or didn't settle.", "The study goes on without counting those runs of the defect, so none of the numbers below is settled. As the Fermi level rises through the gap, the defect's charge goes from +1 to 0, then −1. (+1/0) lies 3.36 eV above the valence-band top and 1.63 eV below the conduction-band bottom. (0/−1) lies 4.37 eV above the valence-band top and 0.62 eV below the conduction-band bottom. A missing state could only deepen the acceptor level.", "At a charge of +1, it has 1 N at 1.06 Å, and 2 N atoms have moved 0.7 to 0.9 Å off their sites. At a charge of 0, with one unpaired electron and 73% of the atoms' spin on one N, it has 1 C at 1.12 Å. At a charge of −1, it has 1 C at 1.14 Å.", "Formation energy, not settled: 0.76 eV with the Fermi level in mid-gap (−1.74 eV at the valence-band top and 1.00 eV at the conduction-band bottom), under the conditions of growth that favour the defect most, with a chemical potential, counted from the element at 0 K, of −0.71 eV for H, in equilibrium with H₂ gas at 1000 K and 1 bar. Where the energy is below zero, the defect would form until it had moved the Fermi level. From H₂ gas at 1000 K and 1 bar, whatever else that would form, H⁺ costs −1.74 eV with the Fermi level at the valence-band top.", "At a charge of 0 the defect can capture a hole from the valence-band top, which frees 3.36 eV. Its luminescence isn't settled, since its levels aren't, so these numbers are only for information. The atoms then rearrange, by 12.9 amu^½ Å in mass-weighted distance, and give 3.97 eV to phonons, which is more than that, so it gives off no light. Of that relaxation, 0.02 eV is the correction for the cell's size, mostly for the ions' polarisation beyond it. The motion and its forces are only those within the cell. An atom moves by 1.5 Å or more, so that distance is too long if a like site lies nearer. By the forces that set off that motion, the phonons' mean energy is 19 meV, and so the Huang–Rhys factor is 204. The two states' parabolas cross 0.02 eV up, which is the classical barrier to capture without light. Any error in HSE06's gap passes into these energies.", "At a charge of +1 at least one starting structure didn't settle, or rearranged the whole cell, and is left out."], "on_the_method": {"known_error": "This sort of defect wasn't checked systematically, but donors' levels deeper than 0.1 eV were 0.4 eV from measured ones on average, and anion vacancies' 0.6 eV; formation energies were 0.5 eV off for Schottky and Frenkel pairs, nearly all in halides, and a like calculation of neutral oxygen vacancies was 0.8 eV off."}}, "run_times": {"this_property": ["Our DFT code, r²SCAN single point (40 atoms, 20 k-points): 16 s on 4 vCPUs (Intel Xeon 6975P-C).", "Our DFT code, HSE06 single point with band energies (40 atoms, 12 k-points, bands at 1 k-point): 2.2 min on 32 vCPUs (AMD EPYC).", "Our DFT code, r²SCAN single point with band energies (40 atoms, 36 k-points, bands at 4 k-points): 7 s on 16 vCPUs (AMD EPYC).", "Our DFT code, r²SCAN DFPT Γ-point phonons, permittivity and Born charges with their ground state (40 atoms, 20 k-points, further k-points of its own for the field's response): 2.6 min on 16 vCPUs (AMD EPYC).", "pydefect, finite-size charge corrections, 16 runs: 2 to 4 s each on 4 vCPUs (AMD EPYC), summing to 40 s.", "Its runs, timed or not, include those on the perfect crystal, and any on an element, but not those behind its hull of competing phases."]}}